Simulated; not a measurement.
{"formula": "BaMnBr4", "space_group": "I4_1/amd", "property": "band gap", "method": {"name": "HSE06, without phonons or spin–orbit coupling", "program": "dft"}, "notes": ["Excitations within a partly filled d shell can absorb light far below this gap.", "The remaining notes are on the crystal's structure and ground state.", "r²SCAN+U+rVV10 can choose the wrong magnetic order, or give one to a crystal that really has none."], "values": {"band_gap_eV": 5.29, "gap_type": "direct", "valence_top_at": "Γ", "conduction_bottom_at": "Γ", "least_direct_gap_eV": 5.29, "sizes_of_the_largest_moments_within_atomic_spheres_μB": {"Mn": 4.42}}, "structure": {"origin_choice": 2, "cell": {"a": 10.17, "c": 8.871}, "sites": [["Ba", "4a", 0, 0.75, 0.125], ["Mn", "4b", 0, 0.25, 0.375], ["Br", "16h", 0, 0.0642, 0.1905]], "relaxed_in": "r²SCAN+U+rVV10 (U = 1.7 eV on Mn)", "starting_structure": "a calculated one from the Alexandria database"}, "ground_state": {"method": "r²SCAN+U+rVV10", "program": "dft", "energy_above_hull_meV_per_atom": 90, "band_gap_eV": 4.59, "magnetic_order": "antiferromagnetic"}, "notes_on_the_results": {"on_the_method": {"known_error": "We have no test on such salts of divalent manganese, and in our tests on ten ionic halides without moments, to which it gave 4 to 6 eV, HSE06 was 1.1 to 2.6 eV narrower than the measured band gap."}}, "run_times": {"this_property": ["HSE06 single point with band energies (12 atoms, 3×3×3 k-mesh, bands at 6 k-points, spin-polarised): 82 s on 16 vCPUs (Intel Xeon)."]}}